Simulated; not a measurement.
{"formula": "Cr2GaN", "space_group": "P6_3/mmc", "property": "magnetic ground state among collinear orders", "method": {"name": "r²SCAN", "program": "dft", "known_error": "On metals of V to Ni other than oxides and halides in our tests, it told rightly whether a magnet has a net moment or is an antiferromagnet in 82 of 96, made strong magnets' net moments 14% too large on average, and gave moments to 13 of 22 that have no magnetic order."}, "notes": ["The moments are spins alone, and a site's is that within a sphere whose radius is about 0.4 of its atom's shortest bond.", "r²SCAN can give a metal moments that are too large, or that the real one lacks, and can choose the wrong order."], "caution": "Some of these results are doubtful; see the notes after them.", "values": {"magnetic_order": "antiferromagnetic", "kind_of_order_is_decided_in_this_method": true, "net_moment_μB_per_formula_unit": 0.0, "site_moments_μB": {"Cr": [2.2, -2.2], "Ga": [0.03, -0.03]}, "list_of_orders": [{"order": "spins opposed in 2/3 of the Cr–Cr pairs at 2.80 Å, none at 4.03 Å and none at 4.13 Å", "energy_meV_per_magnetic_atom": -107}, {"order": "the ground state's order (spins opposed in 1/3 of the Cr–Cr pairs at 2.80 Å, all at 4.03 Å and none at 4.13 Å)", "energy_meV_per_magnetic_atom": -105}, {"order": "spins opposed in 2/3 of the Cr–Cr pairs at 2.80 Å, none at 4.03 Å and all at 4.13 Å", "energy_meV_per_magnetic_atom": -8.6}, {"order": "parallel spins", "energy_meV_per_magnetic_atom": 0}]}, "structure": {"cell": {"a": 2.881, "c": 12.94}, "sites": [["Cr", "4f", "1/3", "2/3", 0.5898], ["Ga", "2c", "1/3", "2/3", 0.25], ["N", "2a", 0, 0, 0]], "relaxed_in": "r²SCAN", "starting_structure": "a calculated one from the Materials Project"}, "measured": ["The measured magnetic order is antiferromagnetic, a spin-density wave, at low temperature (quoted by Ma et al., 2019).", "A real order can be non-collinear, or repeat over a longer distance than any of the few arrangements that are calculated."], "ground_state": {"method": "r²SCAN", "program": "dft", "energy_above_hull_meV_per_atom": 32}, "notes_on_the_results": {"notes": ["By their coarse meshes of k-points, the list's energies can be several meV off.", "Spins are opposed in 1/3 of the Cr–Cr pairs at 2.86 Å and in 2/3 at 2.88 Å. The pairs that N bridges at over 140° are Cr–N–Cr at 4.06 Å (180°), all opposed.", "This is the lowest state found from ten collinear starts. The list's distances and energies, per Cr, are from rougher runs with fewer k-points, on the structure relaxed from parallel spins. With the two compared states relaxed and with the full k-points, this state lies 158 meV per Cr below parallel spins. The order that is lowest in the list ends 34 meV per Cr above this one. The list leaves out further states, from +7.2 up.", "In its magnetic order, a distortion strains the crystal by up to 3.0% and shifts atoms by up to 0.06 Å, which is averaged out in the structure that is given."]}}